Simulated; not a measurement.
{"formula": "CaY3As4", "space_group": "P2/c", "property": "orbital make-up of the electronic states", "method": {"name": "r²SCAN+rVV10, with Löwdin's projections of the states", "program": "our DFT code", "known_error": "In our tests on 61 crystals, our DFT code and VASP agreed within 0.05 eV on a centre and 1 point on a share nine times in ten, but another choice of orbitals often changes a share by 10 to 60% of itself, and typically moves a centre by 0.1 eV, or by 0.3 for an early metal's d and 0.7 for a metal's p."}, "notes": ["Our DFT code projects the states on free atoms' orbitals, made orthogonal by Löwdin's method, and our own script averages over energy, so counts and shares are approximate.", "A shell's centre is the mean energy of the middle 80% of its filled states, over all its element's atoms, and its marks are the means around their 10% and 90% points. Its count includes its share of the bonds, so a formally empty shell has one too.", "Energies are from the Fermi level, and states are counted down to −17 eV. A shell may have gaps between its marks, so its centre is a mean and needn't be a level. Weight in a distant band can pull a mark far out, and the centre too.", "Densities of states are of both spins, and are converged to about 5%, except beside narrow peaks and in dips. Those at the Fermi level are averaged over about 0.1 eV, so beside a steep edge they take in its tail.", "The rest of the states lies in shells that aren't named, such as most elements' outer s, or in no orbital, as between the atoms. Most metals' empty p shells aren't projected on, so their neighbours' counts and shares take in part of that weight.", "The empty d shell of Ca is projected on for the shares, and not for the counts.", "The d shells of Ca and Y are wide enough to take in part of the neighbours' states, so their weight in the filled states and at the Fermi level can be too high."], "values": {"filled_shells": {"Y 4d": {"electrons_per_atom": 1.9, "centre_eV": null, "lower_mark_eV": null, "upper_mark_eV": -0.6}, "As 4s": {"electrons_per_atom": 1.6, "centre_eV": -9.58, "lower_mark_eV": -10.0, "upper_mark_eV": -8.9}, "As 4p": {"electrons_per_atom": 4.1, "centre_eV": -1.44, "lower_mark_eV": -2.8, "upper_mark_eV": -0.4}}, "states_at_the_fermi_level_per_eV_per_atom": 0.35, "mean_states_per_eV_per_atom_in_ranges_from_the_fermi_level": {"−1.5 to 0 eV": 1.11, "−0.3 to 0 eV": 0.61, "0 to 0.3 eV": 0.25, "0 to 1.5 eV": 0.11}, "shares_at_the_fermi_level_percent": {"As 4p": 75, "Y 4d": 16, "Ca 3d": 7, "the rest": 2}, "states_at_the_fermi_level_per_eV_per_atom_of_its_element": {"Ca 3d": 0.19, "Y 4d": 0.15, "As 4s": 0.003, "As 4p": 0.53}}, "structure": {"cell": {"a": 7.153, "b": 8.271, "c": 7.142, "beta": 109.56}, "sites": [["Ca", "2e", 0, 0.1236, 0.25], ["Y", "2e", 0, 0.6263, 0.25], ["Y", "2f", 0.5, 0.3742, 0.25], ["Y", "2f", 0.5, 0.8762, 0.25], ["As", "4g", 0.2518, 0.3787, 0.5036], ["As", "4g", 0.2574, 0.1292, 0.999]], "relaxed_in": "r²SCAN+rVV10", "starting_structure": "a calculated one from the Alexandria database"}, "ground_state": {"method": "r²SCAN+rVV10", "program": "our DFT code", "energy_above_hull_meV_per_atom": 60, "magnetic_order": "none"}, "notes_on_the_results": {"notes": ["Part of Y 4d lies far down, among the s bands, which pull its lower mark down to −8.5 eV, and can pull its centre too, which comes out at −2.11 eV, so neither is given as a value.", "Within 1.5 eV of the Fermi level the density of states, per eV and atom and averaged over about 0.1 eV, is highest (1.73) at −0.95 eV. It stays above half of that from −1.68 to −0.68 eV, which reaches beyond those 1.5 eV. Within 1.5 eV of the Fermi level it is lowest (0.025) at +0.95 eV."]}, "run_times": {"this_property": ["Our DFT code, r²SCAN+rVV10 single point with density of states, 2 runs (16 atoms, 180 k-points, 800-point k-mesh for the density of states): 2.1 to 2.4 min each on 16 vCPUs (Intel Xeon).", "Of these, the runs added for the analysis of the shells (methods run: r²SCAN+rVV10) used 39 vCPU-minutes.", "Of these, the runs added for the analysis of the Fermi level (methods run: r²SCAN+rVV10) used 34 vCPU-minutes.", "A calculation may also rest on runs that weren't added for it."]}}